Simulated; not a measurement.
{"formula": "Hf2V3Fe", "space_group": "P6_3/mmc", "property": "orbital make-up of the electronic states", "method": {"name": "r²SCAN, with Löwdin's projections of the states", "program": "our DFT code", "known_error": "In our tests on 61 crystals, our DFT code and VASP agreed within 0.05 eV on a centre and 1 point on a share nine times in ten, but another choice of orbitals often changes a share by 10 to 60% of itself, and typically moves a centre by 0.1 eV, or by 0.3 for an early metal's d and 0.7 for a metal's p."}, "notes": ["Our DFT code projects the states on free atoms' orbitals, made orthogonal by Löwdin's method, and our own script averages over energy, so counts and shares are approximate.", "A shell's centre is the mean energy of the middle 80% of its filled states, over all its element's atoms, and its marks are the means around their 10% and 90% points. Its count includes its share of the bonds, so a formally empty shell has one too.", "Energies are from the Fermi level, and states are counted down to −12 eV, or −17 for Hf 5d and V 3d. A shell may have gaps between its marks, so its centre is a mean and needn't be a level. Weight in a distant band can pull a mark far out, and the centre too.", "Densities of states are of both spins, and are converged to about 5%, except beside narrow peaks and in dips. Those at the Fermi level are averaged over about 0.1 eV, so beside a steep edge they take in its tail.", "The rest of the states lies in shells that aren't named, such as most elements' outer s, or in no orbital, as between the atoms. Most metals' empty p shells aren't projected on, so their neighbours' counts and shares take in part of that weight.", "These states are calculated without spin–orbit coupling, which would split Hf 5d.", "The remaining notes are on the crystal's structure and ground state.", "r²SCAN puts the magnetic metals Cr, Fe and Co too low in energy beside many of their compounds, so one that has been made can seem unstable, most of all where that element is among its competing phases.", "r²SCAN can give a metal moments that are too large, or that the real one lacks, and can choose the wrong order."], "caution": "The crystal's structure or ground state is in some doubt; see the notes after the results.", "structure": {"cell": {"a": 5.209, "c": 8.038}, "sites": [["Hf", "4f", "1/3", "2/3", 0.0594], ["V", "6h", 0.8322, 0.6644, 0.25], ["Fe", "2a", 0, 0, 0]], "relaxed_in": "r²SCAN", "starting_structure": "a guess, made by putting other elements into another crystal's structure, and relaxing or resizing it with learned potentials"}, "values": {"filled_shells": {"Hf 5d": {"electrons_per_atom": 3.2, "centre_eV": -1.5, "lower_mark_eV": -3.5, "upper_mark_eV": -0.3}, "V 3d": {"electrons_per_atom": 3.9, "centre_eV": -1.35, "lower_mark_eV": -3.2, "upper_mark_eV": -0.3}, "Fe 3d": {"electrons_per_atom": 6.8, "centre_eV": -2.22, "lower_mark_eV": -3.4, "upper_mark_eV": -0.8}}, "states_at_the_fermi_level_per_eV_per_atom": 0.78, "mean_states_per_eV_per_atom_in_ranges_from_the_fermi_level": {"−1.5 to 0 eV": 1.64, "−0.3 to 0 eV": 1.15, "0 to 0.3 eV": 0.58, "0 to 1.5 eV": 0.99}, "shares_at_the_fermi_level_percent": {"V 3d": 58, "Hf 5d": 21, "Fe 3d": 6, "the rest": 16}, "states_at_the_fermi_level_per_eV_per_atom_of_its_element": {"Hf 5d": 0.48, "V 3d": 0.9, "Fe 3d": 0.26}}, "ground_state": {"method": "r²SCAN", "program": "our DFT code", "energy_above_hull_meV_per_atom": 7, "magnetic_order": "antiferromagnetic", "kind_of_order_is_decided_in_this_method": false}, "notes_on_the_results": {"notes": ["Within 1.5 eV of the Fermi level the density of states, per eV and atom and averaged over about 0.1 eV, is highest (1.96) at −1.20 eV. It stays above half of that from −1.78 to −0.08 eV, which reaches beyond those 1.5 eV. Within 1.5 eV of the Fermi level it is lowest (0.55) at +0.20 eV.", "The remaining notes are on the crystal's structure and ground state.", "The crystal lies 7 meV per atom above another structure of this formula, one built by analogy with a form of Zr₂V₃Fe, in space group R-3m.", "The magnetic order is undecided, since the lowest states are too close to rank with confidence.", "In its magnetic order, a distortion strains the crystal by up to 0.3%, which is averaged out in the structure that is given."]}, "run_times": {"this_property": ["Our DFT code, r²SCAN single point with density of states (24 atoms, 140 k-points, 832-point k-mesh for the density of states, spin-polarised): 4.6 min on 16 vCPUs (AMD EPYC)."]}}